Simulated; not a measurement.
{"formula": "TiTa2Se4S2", "space_group": "P3m1", "property": "Bader charges", "method": {"name": "r²SCAN+rVV10, with Bader's analysis of the density", "program": "our DFT code", "known_error": "In our tests on over 100 crystals, our DFT code's and VASP's mean charges of an element differed by 0.01 e in the median, and by about 0.3 e at most, in perchlorates, where our DFT code's match a calculation with all the electrons."}, "notes": ["A Bader charge is not an oxidation state: in a salt it's usually smaller, and in an alloy it also counts how the atoms share the space.", "Our own script averages the atoms' charges, and gives any maximum of the density on a bond between two like atoms of a non-metal or metalloid to those atoms.", "Electrons between the atoms, as in an electride, count as an atom's unless the density has a maximum there.", "The values leave out spin–orbit coupling.", "The remaining notes are on the crystal's structure and ground state.", "The magnetic orders were compared without spin–orbit coupling, which is strong on Ta, and can change which is lowest.", "r²SCAN+rVV10 can give a metal moments that are too large, or that the real one lacks, and can choose the wrong order."], "caution": "The crystal's structure or ground state is in some doubt; see the notes after the results.", "values": {"mean_charges_e": {"Ti": 1.8, "Ta": 1.64, "Se": -0.8, "S": -0.92}, "mean_basin_volumes_Å3": {"Ti": 9.3, "Ta": 13.8, "Se": 26.8, "S": 27.0}}, "structure": {"cell": {"a": 3.418, "c": 19.563}, "sites": [["Ti", "1a", 0, 0, 0], ["Ta", "1a", 0, 0, 0.3456], ["Ta", "1b", "1/3", "2/3", 0.6807], ["Se", "1a", 0, 0, 0.5948], ["Se", "1a", 0, 0, 0.7663], ["Se", "1b", "1/3", "2/3", 0.26], ["Se", "1b", "1/3", "2/3", 0.4315], ["S", "1b", "1/3", "2/3", 0.0753], ["S", "1b", "1/3", "2/3", 0.9243]], "relaxed_in": "r²SCAN+rVV10", "starting_structure": "a calculated one from the Alexandria database"}, "ground_state": {"method": "r²SCAN+rVV10", "program": "our DFT code", "energy_above_hull_meV_per_atom": 95, "magnetic_order": "ferromagnetic", "kind_of_order_is_decided_in_this_method": false}, "notes_on_the_results": {"notes": ["The remaining notes are on the crystal's structure and ground state.", "The magnetic order is undecided, since the lowest states are too close to rank with confidence."]}, "run_times": {"this_property": ["Our DFT code, r²SCAN+rVV10 single point with Bader charges (9 atoms, 450 k-points, spin-polarised): 72 s on 16 vCPUs (AMD EPYC)."]}}